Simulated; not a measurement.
{"formula": "K2LiLaBr6", "space_group": "P2_1/c", "property": "orbital make-up of the electronic states", "method": {"name": "r²SCAN+rVV10, with Löwdin's projections of the states", "program": "our DFT code", "known_error": "In our tests on 61 crystals, our DFT code and VASP agreed within 0.05 eV on a centre and 1 point on a share nine times in ten, but another choice of orbitals often changes a share by 10 to 60% of itself, and typically moves a centre by 0.1 eV, or by 0.3 for an early metal's d and 0.7 for a metal's p."}, "notes": ["Our DFT code projects the states on free atoms' orbitals, made orthogonal by Löwdin's method, and our own script averages over energy, so counts and shares are approximate.", "A shell's centre is the mean energy of the middle 80% of its filled states, over all its element's atoms, and its marks are the means around their 10% and 90% points. Its count includes its share of the bonds, so a formally empty shell has one too.", "Energies are from the valence-band top, and states are counted down to −12 eV, or −17 for K 3p, La 5d and Br 4p. A shell may have gaps between its marks, so its centre is a mean and needn't be a level. Weight in a distant band can pull a mark far out, and the centre too.", "The shares of the highest filled and the lowest empty state are means over any states that are degenerate with them. Those within 0.3 eV can differ, since a flatter band nearby can outweigh that state.", "The rest of the states lies in shells that aren't named, such as most elements' outer s, or in no orbital, as between the atoms. Most metals' empty p shells aren't projected on, so their neighbours' counts and shares take in part of that weight.", "The d shell of La is wide enough to take in part of the neighbours' states, so its weight in the filled states can be too high.", "The f shell of La is empty in the free atom, so its count is mixed in from other states, and its weight in the filled states depends much on the projection.", "r²SCAN puts the empty f levels of La too low, so their share of the lowest empty states can be too high.", "These states are calculated without spin–orbit coupling, which would split Br 4p.", "The remaining notes are on the crystal's structure and ground state.", "The gap of a halide in r²SCAN+rVV10 is typically 25 to 35% too narrow, by our tests."], "values": {"filled_shells": {"K 3p": {"electrons_per_atom": 6.0, "centre_eV": -11.55, "lower_mark_eV": -11.6, "upper_mark_eV": -11.5}, "La 5d": {"electrons_per_atom": 1.7, "centre_eV": null, "lower_mark_eV": null, "upper_mark_eV": -0.6}, "La 4f": {"electrons_per_atom": 0.2, "centre_eV": -0.46, "lower_mark_eV": -1.3, "upper_mark_eV": -0.1}, "Br 4p": {"electrons_per_atom": 5.6, "centre_eV": -0.85, "lower_mark_eV": -1.8, "upper_mark_eV": -0.1}}, "shares_within_0.3_eV_of_the_valence_band_top_percent": {"Br 4p": 97, "La 4f": 1, "La 5d": 1, "the rest": 1}, "shares_within_0.3_eV_of_the_conduction_band_bottom_percent": {"La 4f": 97, "Br 4p": 1, "the rest": 1}, "shares_of_the_highest_filled_state_percent": {"Br 4p": 96, "La 4f": 3, "the rest": 1}, "shares_of_the_lowest_empty_state_percent": {"La 4f": 99, "the rest": 1}}, "structure": {"cell": {"a": 7.432, "b": 7.95, "c": 12.992, "beta": 123.86}, "sites": [["K", "4e", 0.2165, 0.0837, 0.7465], ["Li", "2a", 0, 0, 0], ["La", "2d", 0.5, 0, 0.5], ["Br", "4e", 0.125, 0.2002, 0.4455], ["Br", "4e", 0.2534, 0.6876, 0.4478], ["Br", "4e", 0.3465, 0.0257, 0.2389]], "relaxed_in": "r²SCAN+rVV10", "starting_structure": "a calculated one from the Alexandria database"}, "ground_state": {"method": "r²SCAN+rVV10", "program": "our DFT code", "energy_above_hull_meV_per_atom": 48, "magnetic_order": "none"}, "notes_on_the_results": {"notes": ["Part of La 5d lies far down, among the s bands, which pull its lower mark down to −12.7 eV, and can pull its centre too, which comes out at −2.48 eV, so neither is given as a value.", "The highest energy at which K 3p holds most of the states is −11.44 eV, and the next band begins 9.15 eV above that."]}, "run_times": {"this_property": ["Our DFT code, r²SCAN+rVV10 single point with density of states (20 atoms, 48 k-points, 336-point k-mesh for the density of states): 76 s on 16 vCPUs (Intel Xeon)."]}}